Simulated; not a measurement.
{"series": "β-hydride elimination, as the crystal changes (reaction: C₂H₅* → H* + C₂H₄(g); face: (001)-2×1; cover of the other sites: none; site: the two atoms of one dimer; other atom's group: H)", "what_changes": "the crystal", "about": "These values are gathered from the members' own records, and the series may have further members that aren't given here. A pair of members is compared in the methods that have both. The methods disagree on it if two put it in opposite orders, each by more than any stated margin, and it's otherwise too close to tell if one is within that margin. Signs are counted likewise. A percentage is null where the mean size is within the margin. Agreement between methods doesn't show that they're right.", "quantities": [{"quantity": "the barrier from the lowest earlier minimum on the surface to the saddle, in eV", "methods_and_checks": ["Plane-wave PAW DFT on slabs in the DFT code, with no zero-point terms. A learned potential proposed the structures, r²SCAN+rVV10 converged them, and any other method is a single point on those. Too few measurements were found to check this sort of step. Against 2 barriers to ethylene's leaving from ethyl groups on Si(001), with and without Ge, with zero-point terms added and the lowest of our mechanisms for each, r²SCAN+rVV10 was off by 0.06 eV on average (3% of their mean size), and too high in 1. On the same structures the error was 0.17 eV (9%) in HSE06-D3(BJ), 0.16 eV (8%) in rev-vdW-DF2, 0.59 eV (31%) in RPBE. Both references rest on desorption peaks with an assumed prefactor, and are uncertain by about 15%. RPBE has no dispersion term, so can put a state that dispersion binds, as it does a large adsorbed molecule, far too high. The methods' agreement is therefore also counted without it."], "members": [{"member": "Ge, at the two atoms of one dimer (Ge–C₂H₅ and Ge–H)", "r²SCAN+rVV10": 1.81, "HSE06-D3(BJ)": 2.01, "rev-vdW-DF2": 1.69, "RPBE": 1.72}, {"member": "Si, at the two atoms of one dimer (Si–C₂H₅ and Si–H)", "note": "Its own record lists a doubt.", "r²SCAN+rVV10": 1.85, "HSE06-D3(BJ)": 2.06, "rev-vdW-DF2": 1.74, "RPBE": 1.77}], "agreement": {"margin": 0.03, "all methods but RPBE": {"on_each_member's_sign": {"agree": 2, "disagree": 0}, "on_each_pair's_order": {"agree": 1, "disagree": 0}}, "all methods": {"on_each_member's_sign": {"agree": 2, "disagree": 0}, "on_each_pair's_order": {"agree": 1, "disagree": 0}}, "HSE06-D3(BJ) against r²SCAN+rVV10": {"on_each_member's_sign": {"agree": 2, "disagree": 0}, "on_each_pair's_order": {"agree": 1, "disagree": 0}, "mean_difference": 0.205, "mean_absolute_difference_as_percent_of_the_mean_size": 11.2, "mean_absolute_difference_in_changes_between_members_as_percent_of_their_mean_size": 25.0}, "rev-vdW-DF2 against r²SCAN+rVV10": {"on_each_member's_sign": {"agree": 2, "disagree": 0}, "on_each_pair's_order": {"agree": 1, "disagree": 0}, "mean_difference": -0.115, "mean_absolute_difference_as_percent_of_the_mean_size": 6.3, "mean_absolute_difference_in_changes_between_members_as_percent_of_their_mean_size": 25.0}, "RPBE against r²SCAN+rVV10": {"on_each_member's_sign": {"agree": 2, "disagree": 0}, "on_each_pair's_order": {"agree": 1, "disagree": 0}, "mean_difference": -0.085, "mean_absolute_difference_as_percent_of_the_mean_size": 4.6, "mean_absolute_difference_in_changes_between_members_as_percent_of_their_mean_size": 25.0}}}, {"quantity": "the largest rise on the whole way from the reactants to the products, any desorption included, in eV", "methods_and_checks": ["Plane-wave PAW DFT on slabs in the DFT code, with no zero-point terms. A learned potential proposed the structures, r²SCAN+rVV10 converged them, and any other method is a single point on those. Too few measurements were found to check this sort of step. Against 2 barriers to ethylene's leaving from ethyl groups on Si(001), with and without Ge, with zero-point terms added and the lowest of our mechanisms for each, r²SCAN+rVV10 was off by 0.06 eV on average (3% of their mean size), and too high in 1. On the same structures the error was 0.17 eV (9%) in HSE06-D3(BJ), 0.16 eV (8%) in rev-vdW-DF2, 0.59 eV (31%) in RPBE. Both references rest on desorption peaks with an assumed prefactor, and are uncertain by about 15%. RPBE has no dispersion term, so can put a state that dispersion binds, as it does a large adsorbed molecule, far too high. The methods' agreement is therefore also counted without it."], "members": [{"member": "Ge, at the two atoms of one dimer (Ge–C₂H₅ and Ge–H)", "r²SCAN+rVV10": 1.97, "HSE06-D3(BJ)": 2.1, "rev-vdW-DF2": 1.76, "RPBE": 1.72}, {"member": "Si, at the two atoms of one dimer (Si–C₂H₅ and Si–H)", "note": "Its own record lists a doubt.", "r²SCAN+rVV10": 1.88, "HSE06-D3(BJ)": 2.06, "rev-vdW-DF2": 1.96, "RPBE": 1.77}], "agreement": {"margin": 0.03, "all methods but RPBE": {"on_each_member's_sign": {"agree": 2, "disagree": 0}, "on_each_pair's_order": {"agree": 0, "disagree": 1}}, "all methods": {"on_each_member's_sign": {"agree": 2, "disagree": 0}, "on_each_pair's_order": {"agree": 0, "disagree": 1}}, "HSE06-D3(BJ) against r²SCAN+rVV10": {"on_each_member's_sign": {"agree": 2, "disagree": 0}, "on_each_pair's_order": {"agree": 1, "disagree": 0}, "mean_difference": 0.155, "mean_absolute_difference_as_percent_of_the_mean_size": 8.1, "mean_absolute_difference_in_changes_between_members_as_percent_of_their_mean_size": 55.6}, "rev-vdW-DF2 against r²SCAN+rVV10": {"on_each_member's_sign": {"agree": 2, "disagree": 0}, "on_each_pair's_order": {"agree": 0, "disagree": 1}, "mean_difference": -0.065, "mean_absolute_difference_as_percent_of_the_mean_size": 7.5, "mean_absolute_difference_in_changes_between_members_as_percent_of_their_mean_size": 322.2}, "RPBE against r²SCAN+rVV10": {"on_each_member's_sign": {"agree": 2, "disagree": 0}, "on_each_pair's_order": {"agree": 0, "disagree": 1}, "mean_difference": -0.18, "mean_absolute_difference_as_percent_of_the_mean_size": 9.4, "mean_absolute_difference_in_changes_between_members_as_percent_of_their_mean_size": 155.6}}}, {"quantity": "the reaction energy, in eV", "methods_and_checks": ["Plane-wave PAW DFT on slabs in the DFT code, with no zero-point terms. A learned potential proposed the structures, r²SCAN+rVV10 converged them, and any other method is a single point on those. Too few measurements were found to check this sort of step. Against 2 barriers to ethylene's leaving from ethyl groups on Si(001), with and without Ge, with zero-point terms added and the lowest of our mechanisms for each, r²SCAN+rVV10 was off by 0.06 eV on average (3% of their mean size), and too high in 1. On the same structures the error was 0.17 eV (9%) in HSE06-D3(BJ), 0.16 eV (8%) in rev-vdW-DF2, 0.59 eV (31%) in RPBE. Both references rest on desorption peaks with an assumed prefactor, and are uncertain by about 15%. RPBE has no dispersion term, so can put a state that dispersion binds, as it does a large adsorbed molecule, far too high. The methods' agreement is therefore also counted without it."], "members": [{"member": "Ge, at the two atoms of one dimer (Ge–C₂H₅ and Ge–H)", "r²SCAN+rVV10": 1.63, "HSE06-D3(BJ)": 1.73, "rev-vdW-DF2": 1.49, "RPBE": 1.06}, {"member": "Si, at the two atoms of one dimer (Si–C₂H₅ and Si–H)", "note": "Its own record lists a doubt.", "r²SCAN+rVV10": 1.73, "HSE06-D3(BJ)": 1.84, "rev-vdW-DF2": 1.6, "RPBE": 1.14}], "agreement": {"margin": 0.03, "all methods but RPBE": {"on_each_member's_sign": {"agree": 2, "disagree": 0}, "on_each_pair's_order": {"agree": 1, "disagree": 0}}, "all methods": {"on_each_member's_sign": {"agree": 2, "disagree": 0}, "on_each_pair's_order": {"agree": 1, "disagree": 0}}, "HSE06-D3(BJ) against r²SCAN+rVV10": {"on_each_member's_sign": {"agree": 2, "disagree": 0}, "on_each_pair's_order": {"agree": 1, "disagree": 0}, "mean_difference": 0.105, "mean_absolute_difference_as_percent_of_the_mean_size": 6.3, "mean_absolute_difference_in_changes_between_members_as_percent_of_their_mean_size": 10.0}, "rev-vdW-DF2 against r²SCAN+rVV10": {"on_each_member's_sign": {"agree": 2, "disagree": 0}, "on_each_pair's_order": {"agree": 1, "disagree": 0}, "mean_difference": -0.135, "mean_absolute_difference_as_percent_of_the_mean_size": 8.0, "mean_absolute_difference_in_changes_between_members_as_percent_of_their_mean_size": 10.0}, "RPBE against r²SCAN+rVV10": {"on_each_member's_sign": {"agree": 2, "disagree": 0}, "on_each_pair's_order": {"agree": 1, "disagree": 0}, "mean_difference": -0.58, "mean_absolute_difference_as_percent_of_the_mean_size": 34.5, "mean_absolute_difference_in_changes_between_members_as_percent_of_their_mean_size": 20.0}}}]}